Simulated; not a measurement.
{"material": "amorphous Al₅₅La₃₂Si₁₃ oxide", "family": "amorphous high-κ oxides", "design": {"base": "Al", "second": "Si", "second_percent": 13, "third": "La", "third_percent": 32, "fourth": null, "fourth_percent": 0, "nitrogen": 0}, "nominal_atomic_percent": {"Al": 21.44, "La": 12.48, "O": 61.01, "Si": 5.07}, "method": "One cell of this glass, which learned potentials quenched from the melt and DFT then relaxed. One cell's values scatter about the glass's. Springs kept the hot anions from pairing. So fast a quench leaves more disorder than a real glass has, and the composition may really crystallise or unmix. VASP then calculated the cells in r²SCAN+rVV10 at one k-point, without spin. A cell counts as relaxed if no force is over 0.15 eV/Å. A learned potential proposes how the ions follow a strain or a field, and directions in which it slides are pinned. That can leave one cell's modulus a fifth too high. The moduli are Voigt's averages, an upper bound. Neighbours are counted within 1.32 times the cation's usual distance to its three nearest anions, and their means are over the cations. The mean bond length averages each kind of bond's median. The formation energy is from the elements' crystals and molecules, whose runs had their own cutoff and k-meshes, with no correction. ε∞ and the Born charges are plain r²SCAN's. The spectrum is VASP's r²SCAN+U, with a U of 3 eV on La's 4f shell, in Dudarev's form. It is of independent electrons on a 2×2×2 mesh, with the empty bands raised by HSE06's shift from r²SCAN+U's levels. Tauc's line is fitted where α is 30,000 to 200,000 per cm, and no gap is given where it ends well below the cells' lowest transitions. The index is at 633 nm, from ε∞ in a finite field, with that spectrum's dispersion.", "check_against_measurements": {"summary": "Against measurements on dense films and bulk glasses of oxides and oxynitrides, this method's mean error, and its root-mean-square error in a change, were: density 1% low and 5% (45 cases); Young's modulus 18% low and 21% (29 cases); index 1% high and 3% (34 cases); dielectric constant κ 3% low and 37% (76 cases); Tauc gap 13% low and 23% (31 cases, and 1 with no value). Over amorphous materials of all sorts, they were 1% high and 2% for 50 bond lengths, and 1% high and 13% for 53 coordination numbers. No formation energy or thermal conductivity was compared. Those cases had no U on La, so the Tauc gap and the index with it haven't been compared with measurements.", "properties": {"density": {"bar": "met", "least_change_taken_as_resolved": "12%"}, "Young's modulus": {"bar": "missed, with an error in a change of 21% (23% among films), against a bar of 11% and 64% for predicting no change", "least_change_taken_as_resolved": "26%"}, "refractive index": {"bar": "missed, with an error in a change of 4.1% among films, against a bar of 3.5% and 19% for predicting no change", "least_change_taken_as_resolved": "7%"}, "dielectric constant κ": {"bar": "missed, with an error in a change of 37% (45% among films), against a bar of 15% and 90% for predicting no change", "least_change_taken_as_resolved": "57%"}, "Tauc gap": {"bar": "missed, with an error in a change of 23%, against a bar of 9% and 39% for predicting no change", "least_change_taken_as_resolved": "26%"}, "mean bond length": {"bar": "missed, with an error in a change of 2.7% among films, against a bar of 2% and 22% for predicting no change", "least_change_taken_as_resolved": "4%"}, "mean coordination number": {"bar": "missed, with an error in a change of 13% (15% among films), against a bar of 10% and 69% for predicting no change", "least_change_taken_as_resolved": "17%"}}}, "known_limit": "In the comparison with measurements, five of nine films with much La or Zr had a calculated κ of 1.6 to 1.8 times the measured one, though two of LaLuO₃ had a third too little. So a rise in κ that comes from adding either may not be real.", "atoms_in_the_cell": {"Al": 21, "La": 13, "O": 61, "Si": 5}, "density_g_per_cm3": 4.38, "youngs_modulus_gpa": 89.168, "mean_coordination": 5.128, "mean_bond_length_angstrom": 2.096, "formation_energy_ev_per_atom": -3.393, "static_dielectric_constant": 16.143, "refractive_index": 1.808, "tauc_gap_ev": 5.826, "bulk_modulus_gpa": 87.443, "shear_modulus_gpa": 33.521, "electronic_dielectric_constant": 3.204, "hse06_gap_between_levels_at_gamma_ev": 5.478, "failures": [], "structure_from_the_learned_potential": {"cubic_cell_side_angstrom": 10.984, "positions_angstrom": {"Al": [[6.523, 0.592, 5.641], [9.292, 10.286, 4.963], [9.801, 8.916, 2.376], [5.884, 3.231, 4.308], [7.427, 7.669, 8.244], [4.613, 4.673, 1.891], [0.852, 6.965, 6.048], [0.039, 3.153, 2.019], [0.839, 7.053, 9.62], [10.262, 5.98, 3.541], [3.128, 10.478, 0.011], [5.937, 1.908, 8.412], [8.772, 7.451, 10.914], [5.867, 5.788, 6.105], [8.423, 0.003, 7.907], [7.981, 1.977, 1.736], [0.755, 4.562, 8.32], [6.02, 4.742, 8.847], [8.909, 2.181, 4.281], [3.634, 1.639, 6.342], [5.686, 8.724, 6.148]], "La": [[4.527, 7.273, 10.477], [2.608, 9.434, 8.118], [4.764, 10.22, 2.855], [2.223, 2.755, 10.482], [10.461, 10.456, 10.477], [8.867, 5.019, 6.215], [6.835, 10.131, 10.786], [2.154, 4.329, 4.336], [1.322, 0.332, 3.185], [1.901, 7.66, 1.847], [7.03, 7.431, 3.145], [0.421, 1.345, 6.818], [9.24, 3.014, 9.766]], "O": [[4.178, 5.53, 6.216], [6.292, 8.865, 7.735], [6.247, 5.373, 2.006], [5.21, 1.736, 5.2], [0.174, 4.747, 2.701], [4.247, 4.77, 8.756], [1.903, 5.231, 7.111], [8.743, 9.229, 3.72], [0.67, 7.434, 7.82], [4.276, 9.626, 9.978], [4.673, 3.331, 0.715], [1.245, 5.354, 9.792], [0.129, 9.839, 8.146], [6.288, 5.273, 10.468], [10.702, 0.311, 4.755], [5.841, 1.432, 10.111], [6.853, 0.729, 7.404], [2.182, 7.074, 4.854], [10.71, 7.45, 2.705], [7.358, 2.691, 3.457], [0.072, 2.88, 0.288], [5.957, 10.049, 5.043], [9.543, 1.271, 8.347], [6.569, 4.347, 5.474], [6.659, 6.008, 7.74], [2.07, 7.989, 10.499], [7.747, 3.46, 0.751], [2.337, 2.515, 5.529], [10.011, 4.593, 8.159], [8.48, 9.979, 9.294], [6.401, 7.282, 5.414], [6.955, 3.333, 8.503], [9.756, 2.99, 5.535], [10.879, 8.457, 5.764], [2.624, 9.637, 4.16], [4.375, 7.9, 3.596], [8.593, 5.942, 3.95], [4.475, 3.935, 3.482], [7.281, 7.676, 9.984], [8.524, 5.95, 0.796], [1.121, 2.86, 8.526], [6.26, 1.175, 1.662], [0.062, 9.983, 1.8], [1.82, 0.249, 10.115], [3.865, 0.942, 0.774], [8.123, 0.709, 4.93], [8.619, 8.767, 1.091], [3.932, 8.571, 6.177], [8.621, 0.916, 0.408], [4.354, 2.091, 7.832], [9.654, 2.157, 2.651], [1.609, 2.552, 2.565], [5.79, 8.818, 1.462], [10.369, 7.72, 10.319], [9.061, 7.582, 7.611], [2.857, 9.723, 1.558], [3.523, 5.914, 1.329], [2.623, 0.245, 6.732], [0.002, 5.697, 5.188], [3.47, 7.12, 8.336], [9.081, 9.929, 6.666]], "Si": [[10.264, 8.691, 7.271], [3.42, 5.664, 7.644], [3.278, 8.268, 4.729], [5.219, 1.819, 0.578], [7.24, 4.992, 0.771]]}}, "structure_relaxed_by_dft": {"cubic_cell_side_angstrom": 10.977, "positions_angstrom": {"Al": [[6.525, 0.567, 5.624], [9.303, 10.259, 4.966], [9.794, 8.911, 2.374], [5.886, 3.203, 4.305], [7.421, 7.666, 8.243], [4.603, 4.66, 1.9], [0.864, 6.947, 6.052], [0.041, 3.164, 1.998], [0.839, 7.043, 9.631], [10.249, 5.971, 3.537], [3.109, 10.483, 0.033], [5.938, 1.911, 8.385], [8.763, 7.454, 10.907], [5.856, 5.763, 6.098], [8.415, 10.968, 7.909], [7.978, 1.979, 1.743], [0.755, 4.555, 8.305], [6.003, 4.736, 8.842], [8.93, 2.143, 4.277], [3.631, 1.638, 6.31], [5.69, 8.705, 6.137]], "La": [[4.509, 7.261, 10.507], [2.622, 9.424, 8.125], [4.752, 10.254, 2.848], [2.219, 2.778, 10.488], [10.452, 10.472, 10.482], [8.854, 5.001, 6.204], [6.827, 10.126, 10.78], [2.155, 4.328, 4.322], [1.333, 0.358, 3.169], [1.889, 7.661, 1.875], [7.013, 7.448, 3.151], [0.422, 1.323, 6.827], [9.199, 3.019, 9.756]], "O": [[4.165, 5.527, 6.206], [6.319, 8.88, 7.711], [6.226, 5.387, 2.005], [5.204, 1.695, 5.159], [0.197, 4.749, 2.706], [4.228, 4.761, 8.753], [1.883, 5.26, 7.09], [8.743, 9.2, 3.728], [0.669, 7.435, 7.83], [4.254, 9.622, 9.988], [4.675, 3.332, 0.714], [1.264, 5.345, 9.774], [0.152, 9.837, 8.154], [6.274, 5.268, 10.461], [10.686, 0.326, 4.724], [5.827, 1.427, 10.083], [6.856, 0.725, 7.387], [2.171, 7.092, 4.827], [10.694, 7.439, 2.693], [7.363, 2.657, 3.459], [0.051, 2.894, 0.267], [5.962, 10.018, 5.015], [9.53, 1.262, 8.365], [6.555, 4.311, 5.485], [6.643, 6.005, 7.737], [2.065, 7.983, 10.519], [7.726, 3.462, 0.768], [2.325, 2.471, 5.462], [10.004, 4.588, 8.164], [8.478, 9.947, 9.29], [6.392, 7.256, 5.408], [6.959, 3.333, 8.509], [9.757, 2.98, 5.535], [10.886, 8.448, 5.767], [2.646, 9.683, 4.189], [4.371, 7.913, 3.584], [8.576, 5.923, 3.932], [4.474, 3.912, 3.486], [7.262, 7.671, 9.986], [8.519, 5.949, 0.792], [1.159, 2.861, 8.49], [6.26, 1.171, 1.651], [0.059, 9.984, 1.813], [1.8, 0.275, 10.146], [3.871, 0.937, 0.783], [8.129, 0.684, 4.93], [8.607, 8.768, 1.093], [3.937, 8.559, 6.18], [8.616, 0.927, 0.407], [4.376, 2.142, 7.769], [9.66, 2.168, 2.639], [1.63, 2.561, 2.493], [5.769, 8.825, 1.454], [10.365, 7.715, 10.324], [9.058, 7.573, 7.61], [2.837, 9.734, 1.579], [3.484, 5.888, 1.37], [2.641, 0.253, 6.767], [10.972, 5.696, 5.182], [3.473, 7.118, 8.348], [9.111, 9.93, 6.676]], "Si": [[10.275, 8.677, 7.284], [3.411, 5.666, 7.639], [3.278, 8.286, 4.724], [5.221, 1.82, 0.566], [7.226, 4.999, 0.775]]}}, "run_times": ["melt and quench on the learned potential PET-MAD-S 1.6 (with VASP's single points, to correct its pressure), 6 runs (100 atoms): 5,742 to 7,911 s each on 4 vCPUs (AMD EPYC).", "r²SCAN+rVV10 relaxation in VASP, 6 runs (100 atoms): 354 to 880 s each on 16 vCPUs (AMD EPYC, Intel Xeon).", "r²SCAN response to a field in VASP, 4 runs (100 atoms): 1,136 to 1,348 s each on 16 vCPUs (AMD EPYC, Intel Xeon).", "r²SCAN+rVV10 force constants in VASP, 4 runs (100 atoms): 361 to 987 s each on 16 vCPUs (AMD EPYC).", "r²SCAN+rVV10 elastic constants in VASP, 6 runs (100 atoms): 1,123 to 2,108 s each on 16 vCPUs (AMD EPYC, Intel Xeon).", "HSE06 levels in VASP, 4 runs (100 atoms): 117 to 218 s each on 16 vCPUs (AMD EPYC, Intel Xeon).", "r²SCAN response to a field in VASP (again, by damped steps, as the Born charges had missed their sum rule) (100 atoms): 1,618 s on 16 vCPUs (AMD EPYC).", "r²SCAN+U levels in VASP, 4 runs (100 atoms): 143 to 261 s each on 4 vCPUs (AMD EPYC, Intel Xeon).", "r²SCAN+U optical spectrum in VASP, 4 runs (100 atoms): 436 to 672 s each on 16 vCPUs (AMD EPYC, Intel Xeon)."]}